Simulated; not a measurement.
{"fragment": "Pt(MeCp)(CH3)2", "formula": "PtC8H13", "abbreviations": {"MeCp": "methylcyclopentadienyl, C6H7"}, "face": "PtSi(011)", "about": "Part of a network of reactions for the thermal atomic layer deposition of PtSi on itself. The slab was cut from the crystal at rev-vdW-DF2's lattice (a = 5.657, b = 3.626, c = 5.967 Å), and is 8.2 Å thick, with its lowest 50% of atoms held and Si outermost. In rev-vdW-DF2 it had the lowest surface energy of 37 endings of 9 low-index faces that aren't polar, each in its smallest cell, at chemical potentials midway between those of the film's equilibria with its two neighbouring solids. In rev-vdW-DF2's tests of this slab with Cl, CO and an adatom, a finer k-mesh than the energies' moved an energy of adsorption by up to 0.02 eV (1.4%), and more held layers by 0.11 eV (9.7%), where the percentages are of those energies' mean size.", "method": "Plane-wave PAW DFT. rev-vdW-DF2 made the structures and vibrations, from starts that learned potentials proposed, and r²SCAN+rVV10, optB88-vdW and RPBE are single points on those structures. optB88-vdW is close kin to rev-vdW-DF2, so their agreement shows little, and RPBE has no dispersion, so it binds large fragments too weakly. A star marks what is adsorbed. Each fragment is alone in its cell on a clean face, where a film that grows is crowded and rough. Energies are electronic, with no zero-point energy unless they say so. The slab is Pt48Si48, with its lowest 48 atoms held, in a cell of 1.58 nm² by 27.5 Å, with a dipole correction. Its k-mesh is 2×2 shifted for structures and 2×2 shifted for energies, which are extrapolated from a Gaussian smearing of 0.2 eV. Each energy had a search for lower electronic states. rev-vdW-DF2's also tested for a magnet, and the other methods have spin only where it found one. Free molecules and solids were relaxed in rev-vdW-DF2 too, in cells and meshes of their own, and each method has one cutoff for them and the slab. Atoms count as bonded within 1.22 times the sum of their covalent radii plus 0.1 Å, and hollows of different stacking aren't told apart. Wavenumbers are with the slab held still, so by the reduced mass the stretch of a bond to one of its atoms is too low, by up to about half where that atom is much the lighter.", "search": "The learned potential PET-MAD relaxed 112 starts, which were made by docking it at random sites. It then tried 96 changes to the lowest. Another learned potential relaxed 144 more starts. DFT relaxed 6 of the proposed structures. Its state came from none of those searches' starts, but from a second search or a saddle's descent.", "known_errors": ["Against 9 binding energies of H, O and small molecules on Ru, Rh and Ir, derived from measurements, the mean absolute error was 0.33 eV (29% of the mean size) in rev-vdW-DF2, 0.49 (43%) in r²SCAN+rVV10, 0.33 (29%) in optB88-vdW and 0.29 (25%) in RPBE. In rev-vdW-DF2, all of them were too strong. RPBE's error is mostly that of NH₃ and two alkanes, which it binds too weakly or not at all. In rev-vdW-DF2, 7 differences between them of over 0.2 eV (0.61 on average) were 25% off, and 100% had the right sign. So rev-vdW-DF2 missed our pass mark (0.2 eV and 25%, with differences under 50% off and 85% right in sign). Trends between faces are barely tested. No measured case had a halogen, a precursor or a large ligand, or was on Mo or a compound.", "In all 26 whole reactions that were checked against tabulated enthalpies (of metal halides, carbonyls and RuO₄), all four methods put the way from the gaseous precursor to the film too far uphill, by a mean 1.6 to 1.9 eV a molecule (47% to 57% of the mean size). Their spread doesn't show this error, and how it's shared among the steps is unknown.", "A random 75 early fragments were searched again, about three times as hard and from another seed. In rev-vdW-DF2 that found a state over 0.1 eV lower (3% of a mean formation energy) in 6 of them, by at most 0.8 eV. The larger ones among them had had about 50 to 65 starts on PET-MAD, where later ones have 112."], "first_starts_that_became_something_else_on_PET-MAD": {"Pt(MeCp)(CH3)* + CH3*": 15, "Pt(CH3)2* + (MeCp)*": 6, "Pt(cyclo[C(CH3)CCHCHCH])(CH3)2* + H*": 1, "Pt(cyclo[C(CH3)CH2CHCHCH2CH])(CH3)*": 1}, "formation_energy_eV": {"reaction": "Pt(solid) + 8 CH4(g) → Pt(MeCp)(CH3)2* + 9.5 H2(g)", "rev-vdW-DF2": 6.46, "r²SCAN+rVV10": 7.02, "optB88-vdW": 6.39, "RPBE": 8.93, "range": "2.54 eV, 35% of their mean size (0.63 eV without RPBE)", "signs": "agree"}, "in_rev-vdW-DF2": {"bonded": "Pt to 2 Pt and 1 Si; C to 1 Si (×2)", "bonds_to_the_slab_Å": {"Pt1–Si(s)": [2.56], "Pt1–Pt(s)": [2.87, 2.96], "C17–Si(s)": [1.95], "C21–Si(s)": [1.93]}, "own_bonds_Å": {"Pt1–C2": 2.08, "Pt1–C6": 2.08, "C10–C14": 1.49, "C14–C15": 1.36, "C15–C17": 1.5, "Pt1–C19": 2.17, "C17–C19": 1.56, "C14–C21": 1.51, "C19–C21": 1.55}, "bader_charge_e": -1.11, "bader_charges_e": {"Pt1": 0.15, "C2": -0.06, "C6": -0.07, "C10": 0.02, "C14": -0.02, "C15": -0.07, "C17": -0.57, "C19": -0.07, "C21": -0.6}, "work_function_eV": {"clean": 5.07, "with_it": 4.49}, "d_band_centre_of_the_bonded_atoms_when_clean_eV": -3.4, "largest_move_of_a_slab_atom_Å": 0.18, "poses_and_their_eV_above_it_on_the_structures_mesh": [["Pt to 2 Pt and 1 Si; C to 1 Si (×2)", 0.0], ["Pt to 1 Si; C to 1 Si", 0.35], ["Pt to 1 Pt and 1 Si; C to 1 Si", 0.37], ["Pt to 1 Pt and 1 Si; C to 1 Si", 0.39], ["Pt to 1 Si; C to 1 Si", 0.5]], "structure_Å": "Pt1 0.00 0.00 1.13; C2 -1.43 -0.60 2.50; H3 -1.79 -1.58 2.16; H4 -2.27 0.11 2.53; H5 -0.98 -0.68 3.50; C6 0.61 1.30 2.64; H7 1.16 2.10 2.14; H8 -0.25 1.70 3.18; H9 1.27 0.75 3.33; C10 4.62 -3.18 2.54; H11 4.79 -4.25 2.72; H12 4.95 -2.61 3.43; H13 5.29 -2.87 1.71; C14 3.20 -2.88 2.22; C15 2.16 -3.74 2.23; H16 2.24 -4.81 2.44; C17 0.86 -3.07 1.84; H18 -0.01 -3.38 2.43; C19 1.21 -1.56 2.03; H20 1.03 -1.35 3.10; C21 2.75 -1.50 1.83; H22 3.22 -0.68 2.41; Pt(s) 0.86 -1.45 -1.20; Pt(s) -1.93 -0.56 -1.05; Si(s) -1.54 1.71 0.02; Si(s) 0.65 -3.63 -0.02; Si(s) 3.06 -1.16 -0.05"}, "run_times": ["a search for a fragment's poses with the learned potential PET-MAD (118 atoms): 1,176 s on 16 vCPUs (AMD EPYC).", "relaxations with a learned potential, and not DFT (118 atoms): 26 s on one shared H100.", "rev-vdW-DF2 relaxation of a slab, 7 runs (96 to 118 atoms): 43 to 504 s each on 16 vCPUs (AMD EPYC, Intel Xeon).", "rev-vdW-DF2 single point on a slab, with a search for lower electronic states, 3 runs (96 to 118 atoms): 36 to 611 s each on 16 vCPUs (AMD EPYC, Intel Xeon).", "r²SCAN+rVV10 single point on a slab, with a search for lower electronic states, 2 runs (96 to 118 atoms): 139 to 202 s each on 16 vCPUs (AMD EPYC).", "optB88-vdW single point on a slab, with a search for lower electronic states, 2 runs (96 to 118 atoms): 39 to 64 s each on 16 vCPUs (AMD EPYC).", "RPBE single point on a slab, with a search for lower electronic states, 2 runs (96 to 118 atoms): 25 to 43 s each on 16 vCPUs (AMD EPYC).", "rev-vdW-DF2 force constants of an adsorbate by finite differences in the DFT code, 4 runs (118 atoms): 1,046 to 1,969 s each on 16 vCPUs (AMD EPYC, Intel Xeon)."]}